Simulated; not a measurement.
{"formula": "Na4Zn2SnGe", "space_group": "Amm2", "property": "electric field gradients and quadrupole couplings", "method": {"name": "r²SCAN", "program": "dft", "known_error": "In our tests on 74 crystals, 83 quadrupole couplings of various elements lay typically 10% from the measured ones, and within 25% four times in five, though small ones can be far off."}, "notes": ["The gradients are for atoms at rest. Vzz is the tensor's principal value of largest size. A coupling is the size of eQVzz/h, for the isotope's tabulated quadrupole moment Q (Stone, IAEA, INDC(NDS)-0833, 2021). A site's number counts its element's sites in the structure's order.", "Spin–orbit coupling is left out, which can move the gradients at and beside Sn. In our tests it moved some heavy elements' by next to nothing, and Bi's in Bi₂Se₃ by over half."], "caution": "Some of these results are doubtful; see the notes after them.", "values": {"sites": {"Na1": {"Vzz_1e21_V_per_m2": -0.46, "asymmetry": 0.81, "Vzz_axis": "towards a neighbouring Sn", "isotope": "23Na", "quadrupole_coupling_size_MHz": 1.15, "highest_NQR_line_MHz": 0.633}, "Na2": {"Vzz_1e21_V_per_m2": 0.55, "asymmetry": 1.0, "isotope": "23Na", "quadrupole_coupling_size_MHz": 1.38, "highest_NQR_line_MHz": 0.796}, "Zn": {"Vzz_1e21_V_per_m2": -12.5, "asymmetry": 0.02, "isotope": "67Zn", "quadrupole_coupling_size_MHz": 36.9, "highest_NQR_line_MHz": 11.1}, "Sn": {"Vzz_1e21_V_per_m2": 3.08, "asymmetry": 0.05}, "Ge": {"Vzz_1e21_V_per_m2": -0.94, "asymmetry": 0.48, "isotope": "73Ge", "quadrupole_coupling_size_MHz": 4.47, "highest_NQR_line_MHz": 0.731}}}, "structure": {"cell": {"a": 5.533, "b": 9.372, "c": 7.626}, "sites": [["Na", "4d", 0, 0.1715, 0], ["Na", "4e", 0.5, 0.1792, 0.2872], ["Zn", "4c", 0.2555, 0, 0.6606], ["Sn", "2a", 0, 0, 0.3765], ["Ge", "2b", 0.5, 0, 0.9217]], "relaxed_in": "r²SCAN", "starting_structure": "a calculated one from the Open Quantum Materials Database"}, "ground_state": {"method": "r²SCAN", "program": "dft", "energy_above_hull_meV_per_atom": 16, "magnetic_order": "none"}, "notes_on_the_results": {"notes": ["At Zn, Sn and Ge, a coarser mesh of k-points may change the gradient by up to a quarter, or by 0.04 × 10²¹ V/m² where it is small.", "Where the asymmetry is near 1, Vzz's sign and axis say little."]}, "run_times": {"this_property": ["r²SCAN single point with electric field gradients, 2 runs (8 atoms): 24 s (972 k-points) and 52 s (2,156 k-points) on 16 vCPUs (Intel Xeon)."]}}